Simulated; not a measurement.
{"formula": "Fe2TcBr8", "space_group": "C2/m", "property": "effective masses", "method": {"name": "r²SCAN+U+rVV10 without spin–orbit coupling or phonons, as the bare bands' conductivity masses, averaged over each edge's carriers at 300 K", "program": "The DFT code and BoltzTraP2 26.3.1"}, "notes": ["A carrier's mass is the harmonic mean over directions.", "The distance to the next band is the least at one k-point, among the states within 0.1 eV of the edge.", "The moments are held in their order, which a real crystal may have lost at 300 K. Another order, even of nearly the same energy, can halve or double a heavy mass.", "Values are capped at 50 mₑ. A heavier mass is only rough, and the interpolation's noise can make it far too light.", "These masses can depend strongly on the U, and with the same U two codes differed by a quarter in one of our tests. Real carriers in such a crystal may hop as small polarons, which are left out.", "The remaining notes are on the crystal's structure and ground state.", "r²SCAN+U+rVV10 can choose the wrong magnetic order, or give one to a crystal that really has none."], "caution": "Some of these results are doubtful; see the notes after them.", "values": {"electron_mass_mₑ": 12, "electron_masses_by_direction_mₑ": {"at 6° from c": 6.8, "along b": 13, "at 6° from the normal to the bc plane": "over 50"}, "electron_density_of_states_mass_mₑ": 7.6, "effective_density_of_conduction_states_at_300_K_per_cm3": 5.3e+20, "distance_to_the_next_conduction_band_of_its_spin_eV": 0.01, "hole_mass_mₑ": 9.2, "hole_masses_by_direction_mₑ": {"at 24° from the normal to the ab plane": 4.3, "along [101]": 20, "along b": 23}, "hole_density_of_states_mass_mₑ": 9.5, "effective_density_of_valence_states_at_300_K_per_cm3": 7.4e+20, "distance_to_the_next_valence_band_of_its_spin_eV": 0.1}, "structure": {"cell": {"a": 13.624, "b": 7.518, "c": 6.32, "beta": 89.4}, "sites": [["Fe", "4i", 0.1663, 0, 0.5832], ["Tc", "2a", 0, 0, 0], ["Br", "4i", 0.1628, 0, 0.1904], ["Br", "4i", 0.3312, 0, 0.6802], ["Br", "8j", 0.0665, 0.2405, 0.7587]], "relaxed_in": "r²SCAN+U+rVV10 (U = 2.5 eV on Fe)", "starting_structure": "a calculated one from the Alexandria database"}, "ground_state": {"method": "r²SCAN+U+rVV10", "program": "dft", "energy_above_hull_meV_per_atom": 92, "magnetic_order": "antiferromagnetic"}, "notes_on_the_results": {"notes": ["Electrons: 6.83 mₑ at 6° from c, 13.3 along b and 53 at 6° from the normal to the bc plane, with a harmonic mean of 12.5. Their density-of-states mass, with all bands and valleys, is 7.61 mₑ. At the edge's own wavevector, the next band of its spin lies 0.10 eV higher. Among the states within 0.1 eV of the edge, that vertical distance falls to about 0.01 eV.", "The magnetic cell is twice as large as the crystal's primitive cell. That folds the bands, so the next band can be the same one, brought from another wavevector.", "The remaining notes are on the crystal's structure and ground state.", "The crystal's relaxation moved far from the starting structure.", "The crystal has moments on Tc, which has no U, and in our tests on such compounds the gap in r²SCAN+U+rVV10 was typically a third of HSE06's."], "on_the_method": {"known_error": "We have no test on magnets or on bands as narrow as its electrons' and holes', whose masses depend strongly on the functional and the U, and whose real carriers often hop as small polarons."}}, "run_times": {"this_property": ["r²SCAN+U+rVV10 single point with band energies, 6 runs (22 atoms, 72 k-points, spin-polarised): from 19 s (bands at 1 k-point) to 4.8 min (bands at 320 k-points) on 16 vCPUs (Intel Xeon), summing to 13 min.", "BoltzTraP2, band interpolation and Boltzmann transport (22 atoms, 20 bands, 223 irreducible k-points): 7 s on 4 vCPUs (AMD EPYC).", "Together these used 3.5 vCPU-hours."]}}